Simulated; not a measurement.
{"formula": "Y3Rh9Si2Bi3", "space_group": "P-62m", "property": "electric field gradients and quadrupole couplings", "method": {"name": "r²SCAN", "program": "dft", "known_error": "In our tests on 74 crystals, 83 quadrupole couplings of various elements lay typically 10% from the measured ones, and within 25% four times in five, though small ones can be far off."}, "notes": ["The gradients are for atoms at rest. Vzz is the tensor's principal value of largest size. A coupling is the size of eQVzz/h, for the isotope's tabulated quadrupole moment Q (Stone, IAEA, INDC(NDS)-0833, 2021, and for Bi arXiv:2503.19488). A site's number counts its element's sites in the structure's order. The gradients are calculated with harder PAW data than usual, which can change the gradients at elements other than Bi by about a tenth.", "Spin–orbit coupling is left out, which can move the gradients at and beside Bi. In our tests it moved some heavy elements' by next to nothing, and Bi's in Bi₂Se₃ by over half."], "caution": "Some of these results are doubtful; see the notes after them.", "values": {"sites": {"Y": {"Vzz_1e21_V_per_m2": 1.45, "asymmetry": 0.6}, "Rh1": {"Vzz_1e21_V_per_m2": -1.18, "asymmetry": 0.61}, "Rh2": {"Vzz_1e21_V_per_m2": -3.15, "asymmetry": 0.96}, "Si": {"Vzz_1e21_V_per_m2": -2.26, "asymmetry": 0.0}, "Bi": {"Vzz_1e21_V_per_m2": -5.65, "asymmetry": 0.72, "Vzz_axis": "at right angles to c", "isotope": "209Bi", "quadrupole_coupling_size_MHz": 57.6, "highest_NQR_line_MHz": 9.19}}}, "structure": {"cell": {"a": 9.792, "c": 3.626}, "sites": [["Y", "3f", 0.4007, 0, 0], ["Rh", "3g", 0.1682, 0, 0.5], ["Rh", "6k", 0.1896, 0.7019, 0.5], ["Si", "2c", "1/3", "2/3", 0], ["Bi", "3f", 0.7591, 0, 0]], "relaxed_in": "r²SCAN", "starting_structure": "a guess, made by putting other elements into another crystal's structure, and relaxing or resizing it with learned potentials"}, "ground_state": {"method": "r²SCAN", "program": "dft", "energy_above_hull_meV_per_atom": 14, "magnetic_order": "none"}, "notes_on_the_results": {"notes": ["At Bi, a coarser mesh of k-points changes the gradient by 6%.", "By Löwdin's projections, Bi's p orbital along the axis of Vzz holds 1.12 electrons, and the two across it 1.07 each on average. These counts move charge from anions to cations, so they compare only between sites with like neighbours, and to about 0.03 electron. In our tests an imbalance of under 0.2 electron followed the gradient poorly.", "At Y, Rh1, Rh2 and Si, a coarser mesh of k-points may change the gradient by up to a quarter, or by 0.04 × 10²¹ V/m² where it is small.", "Where the asymmetry is near 1, Vzz's sign and axis say little."]}, "run_times": {"this_property": ["r²SCAN single point with electric field gradients (17 atoms, 882 k-points, 800 eV cutoff): 49 s on 16 vCPUs (AMD EPYC).", "r²SCAN single point with electric field gradients (17 atoms, 350 k-points, 800 eV cutoff): 4.0 min on 4 vCPUs (Intel Xeon).", "r²SCAN single point (17 atoms, 350 k-points): 2.2 min on 4 vCPUs (Intel Xeon).", "Together these used 38 vCPU-minutes."]}}